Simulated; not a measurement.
{"formula": "LaBi", "space_group": "Fm-3m", "property": "Bader charges", "method": {"name": "r²SCAN+rVV10, with Bader's analysis of the density", "program": "our DFT code", "known_error": "In our tests on over 100 crystals, our DFT code's and VASP's mean charges of an element differed by 0.01 e in the median, and by about 0.3 e at most, in perchlorates, where our DFT code's match a calculation with all the electrons."}, "notes": ["A Bader charge is not an oxidation state: in a salt it's usually smaller, and in an alloy it also counts how the atoms share the space.", "Our own script averages the atoms' charges, and gives any maximum of the density on a bond between two like atoms of a non-metal or metalloid to those atoms.", "Electrons between the atoms, as in an electride, count as an atom's unless the density has a maximum there.", "The values leave out spin–orbit coupling."], "values": {"mean_charges_e": {"La": 1.56, "Bi": -1.56}, "mean_basin_volumes_Å3": {"La": 25.2, "Bi": 47.5}}, "structure": {"cell": {"a": 6.626}, "sites": [["La", "4a", 0, 0, 0], ["Bi", "4b", 0.5, 0.5, 0.5]], "relaxed_in": "r²SCAN+rVV10", "starting_structure": "a calculated one from the Materials Project"}, "ground_state": {"method": "r²SCAN+rVV10", "program": "our DFT code", "energy_above_hull_meV_per_atom": 0, "magnetic_order": "none"}, "notes_on_the_results": {"notes": ["The remaining notes are on the crystal's structure and ground state.", "Spin–orbit coupling takes the ground state's density of states at the Fermi level from 0.08 to 0.16 per eV per atom."]}, "run_times": {"this_property": ["Our DFT code, r²SCAN+rVV10 single point with Bader charges (2 atoms, 14×14×14 k-mesh): 7 s on 4 vCPUs (Intel Xeon)."]}}